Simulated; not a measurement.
{"formula": "K2LiBe2F7", "space_group": "P-42_1m", "property": "spin–orbit splittings at the band edges", "method": {"name": "r²SCAN with spin–orbit coupling", "program": "dft", "known_error": "In our tests on 11 semiconductors with no atom heavier than tellurium, r²SCAN's split-off energies were typically 5% under the measured ones (in Carrier and Wei, arXiv:cond-mat/0403409), while its gaps are usually too narrow, and its spin splittings have had only one test against measurement (Sakano et al., arXiv:1205.3005)."}, "notes": ["The bands, and so the gap, were made self-consistent with spin–orbit coupling, with no atom moved.", "The remaining notes are on the crystal's structure and ground state.", "The gap of a halide in r²SCAN is typically 25 to 35% too narrow, by our tests."], "structure": {"cell": {"a": 7.905, "c": 5.249}, "sites": [["K", "4e", 0.1624, 0.6624, 0.4893], ["Li", "2a", 0, 0, 0], ["Be", "4e", 0.3626, 0.8626, 0.0446], ["F", "2c", 0, 0.5, 0.8653], ["F", "4e", 0.3593, 0.8593, 0.7556], ["F", "8f", 0.0789, 0.1946, 0.832]], "relaxed_in": "r²SCAN", "starting_structure": "a guess, made by putting other elements into another crystal's structure, and relaxing or resizing it with learned potentials"}, "values": {"r²SCAN_gap_without_the_coupling_eV": 8.11, "r²SCAN_gap_with_the_coupling_eV": 8.1, "valence_top_at": "Z", "conduction_bottom_at": "Γ", "valence_spin_splitting_meV": 0, "valence_spin_splitting_coefficient_α_eV_Å": "under 0.05", "conduction_spin_splitting_meV": 0, "conduction_spin_splitting_coefficient_α_eV_Å": "under 0.05"}, "ground_state": {"method": "r²SCAN", "program": "dft", "energy_above_hull_meV_per_atom": 0, "magnetic_order": "none"}, "notes_on_the_results": {"notes": ["Without the coupling, neither edge is a threefold level that lies clear of the other bands, so no split-off energy is given.", "Spins at the valence edge: the band's two branches lie within 1 meV of each other. Near Z they have no splitting that is linear in k, or one with a coefficient under 0.05 eV Å. The fit gives about 0.010, which is too small to be resolved here.", "Spins at the conduction edge: the band's two branches lie within 1 meV of each other. Near Γ they have no splitting that is linear in k, or one with a coefficient under 0.05 eV Å."]}, "run_times": {"this_property": ["r²SCAN+SOC single point with band energies (24 atoms, 24 k-points, with a search for the band edges over many further k-points): 42 s on 16 vCPUs (AMD EPYC)."]}}